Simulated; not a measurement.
{"formula": "Sb2Te3", "space_group": "R-3m", "property": "point defect", "of": {"defect": "interstitial Sb"}, "method": {"name": "HSE06 supercell at one k-point, with the atoms relaxed from where r²SCAN+rVV10 left them after a search in PBEsol, and corrected for its size, with r²SCAN+rVV10's changes of energy in a larger supercell of 95 atoms", "program": "VASP 6.6.1, with our DFT code for the band gap and the permittivities, and pydefect 0.10.1 for the correction", "known_error": "This sort of defect wasn't checked systematically, but donors' levels deeper than 0.1 eV were 0.3 eV from measured ones on average, and anion vacancies' 0.5 eV; those tests had no larger supercell and no relaxation in the hybrid."}, "notes": ["Only its likeliest places were calculated, so a lower one may have been missed. Only the nearest neighbours are listed, so longer bonds may be left out.", "The remaining notes are on the crystal's structure and ground state.", "The ground state's two gaps alone don't show whether spin–orbit coupling has inverted the bands.", "Without spin–orbit coupling, a narrow gap in r²SCAN+rVV10 of a compound of Sb, Te, Hg or Tl can be too wide as well as too narrow.", "With spin–orbit coupling a gap in r²SCAN+rVV10 is usually too narrow, unless the bands are inverted, so it needn't be nearer the real one than the gap without."], "caution": "Some of these results are doubtful; see the notes after them.", "values": {"host_band_gap_eV": 0.45, "stable_charges": [3, -1], "transition_levels": [{"charges": "+3/-1", "above_valence_band_eV": 0.25, "below_conduction_band_eV": 0.19}]}, "structure": {"cell": {"a": 4.284, "c": 30.999}, "sites": [["Sb", "6c", 0, 0, 0.3971], ["Te", "3a", 0, 0, 0], ["Te", "6c", 0, 0, 0.2148]], "relaxed_in": "r²SCAN+rVV10", "starting_structure": "a measured one from the Crystallography Open Database"}, "ground_state": {"method": "r²SCAN+rVV10", "program": "our DFT code", "energy_above_hull_meV_per_atom": 0, "magnetic_order": "none"}, "notes_on_the_results": {"notes": ["Charges from +3 to −1 were calculated, in a supercell of 50 atoms whose images lie 11.3 Å apart. There, at one mean-value k-point, away from Γ, VASP relaxed 27 defect structures with PBEsol, and then, with r²SCAN+rVV10, the best at each charge that the defect held. A relaxation stops, often at its first step in the second functional, once it is predicted to gain under 4 meV more in the first or 8 meV in the second, and that gain is counted. One that runs out of steps may have up to 50 meV left. The size correction (after Kumagai and Oba) uses a static permittivity of 26 to over 200 by axis, from our DFT code's perturbation theory with r²SCAN. That functional gives this crystal a direct gap of only 0.31 eV, so the permittivity is a rough one, from a coarse k-mesh that avoids the points of high symmetry.", "VASP then relaxed the perfect cell and five of the defect's structures in HSE06, on the same lattice but without dispersion forces. The perfect cell's atoms moved by up to 0.06 Å, which gained 0.09 eV, and the defect's structures were given the same moves beforehand. The valence-band top is the perfect cell's highest level, moved by r²SCAN's step from its k-point to the true top. The gap of 0.45 eV is HSE06's by our DFT code on r²SCAN's structure, plus the 0.01 eV by which relaxing widened it at the cell's k-point. These values leave out spin–orbit coupling, which narrows the ground state's gap by 0.20 eV.", "With r²SCAN+rVV10, VASP also relaxed the states that are stable or nearly so in a larger supercell, of 95 atoms whose images lie 14.9 Å apart, and corrected them likewise. That changed their energies by +0.28 eV at +3, +0.16 eV at +2, −0.02 eV at +1, −0.11 eV at 0 and −0.14 eV at −1. HSE06 wasn't run in that cell, and its energies at those charges are given the same changes. A still larger cell might move a level by up to as much again, either way.", "As the Fermi level rises through the gap, the defect's charge goes from +3 to −1. (+3/−1) lies 0.25 eV above the valence-band top and 0.19 eV below the conduction-band bottom. It takes more than one electron at once (negative U), and there the charge +2 lies 0.18 eV higher by a hydrogen-like estimate, +1 lies 0.26 eV higher and 0 lies 0.18 eV higher.", "Counting from the valence-band top, the study from r²SCAN+rVV10's energies, in HSE06's gap of 0.44 eV on r²SCAN's structure, has (+3/−1) at 0.21 eV.", "At a charge of +3, it has 6 Te at 2.98 to 3.01 Å and 2 Sb at 3.55 Å. At a charge of −1, it has 1 Te at 2.69 Å and 2 Sb at 2.88 Å, and one Te atom has moved 1.5 Å away from it.", "The defect's own relaxation in HSE06 gained 0.04 eV at +3, 0.11 eV at +2, 0.13 eV at +1, 0.08 eV at 0 and 0.07 eV at −1.", "That near the valence-band top, and at so high a charge, (+3/−1) may not lie in the gap at all, given the error of the correction for the cell's size.", "The remaining notes are on the crystal's structure and ground state.", "Learned potentials relaxed some other structures of this formula and put them higher, and DFT didn't calculate them, so one may still be lower."]}, "run_times": {"this_property": ["Our DFT code, r²SCAN single point, 2 runs (5 atoms): 3 s (64 k-points) and 5 s (338 k-points) on 4 vCPUs (AMD EPYC 9R45).", "Our DFT code, r²SCAN single point with band energies (5 atoms, 169 k-points, bands at 88 k-points): 3 s on 16 vCPUs (Intel Xeon).", "Our DFT code, r²SCAN single point with band energies, 4 runs (5 atoms): from 3 s (121 k-points, bands at 4 k-points) to 5 s (169 k-points, bands at 23 k-points) on 4 vCPUs, summing to 16 s.", "Our DFT code, HSE06 single point with band energies (5 atoms, 100 k-points, bands at 8 k-points): 64 s on 16 vCPUs (AMD EPYC).", "Our DFT code, r²SCAN DFPT permittivity and Born charges with their ground state (5 atoms, 50 k-points): 73 s on 4 vCPUs (AMD EPYC).", "Our DFT code, r²SCAN DFPT Γ-point phonons with their ground state (5 atoms, 50 k-points): 2.5 min on 4 vCPUs (AMD EPYC).", "pydefect, finite-size charge corrections, 36 runs: 2 to 5 s each on 4 vCPUs, summing to 1.7 min.", "Its runs, timed or not, include those on the perfect crystal, and the semilocal search for the defect's structures."]}}